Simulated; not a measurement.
{"formula": "Ti5Pt6Cu", "space_group": "Immm", "property": "relaxed structure and formation energy", "method": {"name": "r²SCAN", "program": "our DFT code", "known_error": "On alloys and other crystals with few anions or none in our tests, it missed measured formation enthalpies by 0.05 eV per atom and volumes by 1.5% on average. Its competing phases and elements may have used any of our builds. Put on one zero, their energies agreed within 0.13 meV per atom in nine of ten, but about one magnetic run in fifty ended in another state."}, "notes": ["A learned potential took the relaxation's first steps, and DFT finished it. No distortion of lower symmetry was looked for, except any that an order of spins or orbitals brings, so the crystal may be unstable against one.", "The values with spin–orbit coupling rest on a further run, with no atom moved and the spins started along c. All the others leave it out. In our tests on six compounds, our DFT code and VASP differed by 0.01 eV per atom on average in the coupling's effect on the formation energy.", "The hull is built from a list of measured and predicted phases of these elements, in the same method. Most of those were relaxed by a learned potential and then loosely by DFT, which in a few left the potential's cell as it was.", "In our tests the cohesive energies of 22 transition metals missed by 0.4 eV per atom on average, and a compound carries its elements' errors in proportion.", "The states at the Fermi level are averaged over about 0.1 eV.", "A label such as Ti1 counts that element's sites, in the structure's order.", "The formation energy is relative to ω-Ti (lower in r²SCAN than its usual form), fcc Pt and fcc Cu.", "Our list of phases has no other structure of this formula, so none was compared.", "r²SCAN can give a metal moments that are too large, or that the real one lacks, and can choose the wrong order."], "values": {"formation_energy_eV_per_atom": -0.903, "energy_above_hull_meV_per_atom": 41, "cohesive_energy_eV_per_atom": 6.02, "band_gap_eV": 0.0, "states_at_fermi_level_per_eV_per_atom": 0.55, "unenhanced_sommerfeld_coefficient_mJ_per_K2_per_mol_of_atoms": 1.3, "density_g_per_cm3": 13.58, "volume_Å3_per_atom": 15.01, "magnetic_order": "antiferromagnetic", "kind_of_order_is_decided_in_this_method": true, "net_moment_μB_per_formula_unit": 0.0, "formation_energy_with_spin_orbit_eV_per_atom": -0.892, "band_gap_with_spin_orbit_eV": 0.0, "states_at_fermi_level_with_spin_orbit_per_eV_per_atom": 0.55, "dimensions_of_bonding": 3, "is_polar": false, "nearest_neighbours_Å": {"Ti–Pt": 2.7, "Pt–Cu": 2.72}, "neighbours": {"Ti1": "8 Pt (4 at 2.77 and 4 at 2.78 Å) and 4 Ti at 2.78 Å [cuboctahedron]", "Ti2": "8 Pt (2 at 2.70, 4 at 2.74 and 2 at 2.78 Å), 2 Cu at 2.79 Å and 2 Ti at 2.86 Å [cuboctahedron]", "Ti3": "8 Pt (2 at 2.75, 4 at 2.76 and 2 at 2.77 Å) and 4 Ti (2 at 2.78 and 2 at 2.86 Å) [cuboctahedron]", "Pt1": "6 Ti (2 at 2.70, 2 at 2.75 and 2 at 2.78 Å), 2 Cu at 2.72 Å and 4 Pt at 2.82 Å [cuboctahedron]", "Pt2": "7 Ti at 2.74 to 2.78 Å, 1 Cu at 2.75 Å and 4 Pt (2 at 2.80 and 2 at 2.82 Å) [cuboctahedron]", "Cu": "8 Pt (4 at 2.72 and 4 at 2.75 Å) and 4 Ti at 2.79 Å [cuboctahedron]"}, "shortest_distances_of_other_pairs_Å": {"Cu–Cu": 3.97}, "lowest_mixture_of_other_formulas": [{"formula": "TiPt", "space_group": "P2_1/m", "share_of_atoms": 0.667, "formation_energy_eV_per_atom": -1.005, "structure_is_by_analogy": true}, {"formula": "TiPt2Cu", "space_group": "I4/mmm", "share_of_atoms": 0.333, "formation_energy_eV_per_atom": -0.822, "structure_is_from": "Alexandria"}], "energy_above_that_mixture_meV_per_atom": 41}, "structure": {"cell": {"a": 3.965, "b": 7.603, "c": 11.951}, "sites": [["Ti", "2a", 0, 0, 0], ["Ti", "4i", 0, 0, 0.3355], ["Ti", "4j", 0.5, 0, 0.1634], ["Pt", "4h", 0, 0.2444, 0.5], ["Pt", "8l", 0, 0.2518, 0.1673], ["Cu", "2d", 0.5, 0, 0.5]], "relaxed_in": "r²SCAN", "before_relaxation": {"source": "a calculated one from the Alexandria database", "space_group": "Immm", "cell": {"a": 3.99, "b": 7.654, "c": 12.005}, "sites": [["Ti", "2a", 0, 0, 0], ["Ti", "4i", 0, 0, 0.3336], ["Ti", "4j", 0.5, 0, 0.1594], ["Pt", "4h", 0, 0.2436, 0.5], ["Pt", "8l", 0, 0.2521, 0.1678], ["Cu", "2d", 0.5, 0, 0.5]]}}, "run_times": {"relaxation_and_ground_state": ["The learned potential PET-MAD, first guess at the structure, which DFT may not use (12 atoms): 11 s on 4 vCPUs (Intel Xeon).", "Our DFT code, r²SCAN single point, 12 runs (12 atoms): from 10 s (189 k-points, light settings) to 64 s (189 k-points, spin-polarised, light settings) on 4 vCPUs, summing to 6.7 min.", "Our DFT code, r²SCAN single point, 20 runs (spin-polarised): from 6 s (12 atoms, 300 k-points, light settings) to 93 s (24 atoms, 144 k-points, light settings) on 16 vCPUs, summing to 10 min.", "Our DFT code, r²SCAN relaxation, 4 runs (spin-polarised): from 23 s (12 atoms, 288 k-points, 6 steps) to 47 s (24 atoms, 270 k-points, 4 steps) on 16 vCPUs (AMD EPYC), summing to 2.7 min.", "Our DFT code, r²SCAN single point, 2 runs (24 atoms, 144 k-points, spin-polarised, light settings): 79 to 86 s each on 16 vCPUs (AMD EPYC).", "Our DFT code, r²SCAN single point with band energies (24 atoms, 270 k-points, bands at 120 k-points, spin-polarised): 54 s on 16 vCPUs (AMD EPYC).", "Our DFT code, r²SCAN single point with density of states (24 atoms, 48 k-points, 384-point k-mesh for the density of states, spin-polarised): 35 s on 16 vCPUs (AMD EPYC).", "Our DFT code, r²SCAN+SOC single point with density of states (24 atoms, 48 k-points, 384-point k-mesh for the density of states): 2.2 min on 16 vCPUs (AMD EPYC).", "Together these used 5.7 vCPU-hours."]}}